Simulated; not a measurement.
{"formula": "NdVO4", "space_group": "I4_1/amd", "property": "relaxed structure and ground state", "method": {"name": "r²SCANh", "program": "our DFT code", "in_general": "The crystal is relaxed with density functional theory in our DFT code, a plane-wave PAW code, using r²SCANh, a hybrid of r²SCAN with a tenth of exact exchange, with spin. DFT starts from a learned potential's guess (PET-MAD or PET-OMat) where that lies near the starting structure, and from the starting structure too where the guess goes far. A few collinear magnetic orders are tried wherever a moment survives, and the relaxation keeps the starting symmetry unless such an order lowers it. All this is at 0 K, for perfectly ordered crystals, without zero-point energy, spin–orbit coupling, a Hubbard U or long-range dispersion forces. Here r²SCAN relaxes each crystal first and searches its magnetic orders. r²SCANh then relaxes it again on a coarser k-mesh, and its energy is corrected to the usual mesh by the change that r²SCAN shows between the two. That leaves an error of about 2 meV per atom in an insulator, and up to 20 in a metal. Where both functionals give a crystal no moments and a gap of over 0.15 eV, and r²SCAN shows that the coarser mesh displaces its structure, that is corrected in the same way.", "caveats": ["Holding 4f in the core can leave false steps in formation energy against La and Lu, which keep it in the valence. We haven't measured them in r²SCANh. A frozen 4f shell overstates the lanthanides' contraction. In our r²SCAN tests against measured cells, insulators' volumes were typically 2% too large with Pr or Nd and 1 to 2% too small with Dy to Tm, against 0.5% too large with Y, La or Lu.", "Our PAW files hold the 4f electrons of Nd in the core, as those of a trivalent ion, so its 4f moments and levels are left out unless a method treats that shell by name."]}, "notes": ["Nd is calculated as trivalent, with its 4f electrons held in the core, so their moment and levels are left out. Its PAW file is pslibrary's, regenerated by Quantum ESPRESSO 7.5's atomic code with an added f projector that was set by agreement with VASP.", "Holding 4f in the core can leave false steps in formation energy against La and Lu, which keep it in the valence. We haven't measured them in r²SCANh. A frozen 4f shell overstates the lanthanides' contraction. In our r²SCAN tests against measured cells, insulators' volumes were typically 2% too large with Pr or Nd and 1 to 2% too small with Dy to Tm, against 0.5% too large with Y, La or Lu."], "values": {"volume_Å3_per_atom": 14.44, "density_g_per_cm3": 4.97, "band_gap_eV": 4.29, "least_direct_gap_eV": 4.29, "magnetic_order_without_4f_moments": "none"}, "structure": {"origin_choice": 2, "cell": {"a": 7.344, "c": 6.425}, "sites": [["Nd", "4a", 0, 0.75, 0.125], ["V", "4b", 0, 0.25, 0.375], ["O", "16h", 0, 0.0711, 0.2067]], "relaxed_in": "r²SCANh", "starting_structure": "a measured one from the Crystallography Open Database", "before_relaxation": {"space_group": "I4_1/amd", "origin_choice": 2, "cell": {"a": 7.33, "c": 6.43}, "sites": [["Nd", "4a", 0, 0.75, 0.125], ["V", "4b", 0, 0.25, 0.375], ["O", "16h", 0, 0.06, 0.225]]}}, "measured": ["Measured at an unlisted temperature: a = 7.330 Å and c = 6.430 Å (Milligan and Vernon, Journal of Physical Chemistry 56, 145, 1952; COD 1527827). The relaxed volume is 0.3% larger. In the measured cell, the relaxed fractional coordinates put every atom within 0.15 Å of its measured place."], "notes_on_the_results": {"notes": ["Relaxed NdVO₄: space group I4_1/amd, 12 atoms in the primitive cell, 14.44 Å³ per atom, 4.97 g/cm³", "Neighbours: Nd has 8 O (4 at 2.42 and 4 at 2.50 Å) [distorted NdO₈ triangular dodecahedron]. V has 4 O at 1.70 Å [VO₄ tetrahedron, angles 101 to 114°]. O has 1 V at 1.70 Å and 2 Nd at 2.42 and 2.50 Å. The shortest Nd–V distance is 3.21 Å.", "DFT ends in this structure both from the starting structure and from a learned potential's guess.", "Formation energy: −3.277 eV per atom, from double hcp Nd (space group P6_3/mmc), bcc V (space group Im-3m) and O₂ molecules.", "Magnetism: no moments. Nd's 4f moment is left out, since its 4f electrons are held in the core.", "r²SCAN had relaxed the crystal to 14.54 Å³ per atom.", "Band gap (r²SCANh): 4.29 eV, direct, at Γ. On this structure r²SCAN's gap is 3.43 eV, and direct."]}, "run_times": {"this_calculation": ["The learned potential PET-OMat, first guess at the structure, which DFT may not use (12 atoms): 9 s on 4 vCPUs (AMD EPYC).", "Our DFT code, r²SCAN single point, 5 runs (12 atoms): from 5 s (3×3×3 k-mesh) to 8 s (6×6×6 k-mesh) on 4 vCPUs (AMD EPYC), summing to 36 s.", "Our DFT code, r²SCAN relaxation, 2 runs (12 atoms, 6 steps): 8 s (45 k-points) and 8 s (32 k-points) on 4 vCPUs (AMD EPYC).", "Our DFT code, r²SCANh relaxation (12 atoms, 3×3×3 k-mesh, 5 steps): 58 s on 16 vCPUs (AMD EPYC).", "Our DFT code, r²SCAN single point with band energies, 3 runs (12 atoms, 45 k-points): from 5 s (bands at 10 k-points) to 9 s (bands at 60 k-points) on 4 vCPUs (AMD EPYC), summing to 21 s.", "Our DFT code, r²SCANh single point with band energies (12 atoms, 3×3×3 k-mesh, bands at 1 k-point): 11 s on 16 vCPUs (AMD EPYC).", "Together these used 24 vCPU-minutes."]}}